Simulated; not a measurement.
{"fragment": "SiBr4", "formula": "SiBr4", "face": "W(110)", "about": "Part of a network of reactions for the thermal atomic layer deposition of W on itself. The slab was cut from the crystal at rev-vdW-DF2's lattice (a = 3.172 Å), and is 6.7 Å thick, with its lowest 50% of atoms held. In rev-vdW-DF2's tests of this slab with Cl, CO and an adatom, a finer k-mesh than the energies' moved an energy of adsorption by up to 0.04 eV (2.1%), a wider cell (where the site was the same) by 0.010 eV (0.5%), and more held layers by 0.02 eV (0.8%), where the percentages are of those energies' mean size.", "method": "Plane-wave PAW DFT. rev-vdW-DF2 made the structures and vibrations, from starts that learned potentials proposed, and r²SCAN+rVV10, optB88-vdW and RPBE are single points on those structures. optB88-vdW is close kin to rev-vdW-DF2, so their agreement shows little, and RPBE has no dispersion, so it binds large fragments too weakly. A star marks what is adsorbed. Each fragment is alone in its cell on a clean face, where a film that grows is crowded and rough. Energies are electronic, with no zero-point energy unless they say so. The slab is W64, with its lowest 32 atoms held, in a cell of 1.14 nm² by 25 Å, with a dipole correction. Its k-mesh is 3×3 for structures and 3×3 for energies, which are extrapolated from a Gaussian smearing of 0.2 eV. Each energy had a search for lower electronic states. rev-vdW-DF2's also tested for a magnet, and the other methods have spin only where it found one. Free molecules and solids were relaxed in rev-vdW-DF2 too, in cells and meshes of their own, and each method has one cutoff for them and the slab. Atoms count as bonded within 1.22 times the sum of their covalent radii plus 0.1 Å, and hollows of different stacking aren't told apart. Wavenumbers are with the slab held still, so by the reduced mass the stretch of a bond to one of its atoms is too low, by up to about half where that atom is much the lighter.", "search": "The learned potential PET-MAD relaxed 112 starts, which were made by bringing the free molecule down onto the face, so a form that lies behind a barrier isn't among them. It then tried 96 changes to the lowest. Another learned potential relaxed 144 more starts. DFT relaxed 5 of the proposed structures.", "known_errors": ["Against 9 binding energies of H, O and small molecules on Ru, Rh and Ir, derived from measurements, the mean absolute error was 0.33 eV (29% of the mean size) in rev-vdW-DF2, 0.49 (43%) in r²SCAN+rVV10, 0.33 (29%) in optB88-vdW and 0.29 (25%) in RPBE. In rev-vdW-DF2, all of them were too strong. RPBE's error is mostly that of NH₃ and two alkanes, which it binds too weakly or not at all. In rev-vdW-DF2, 7 differences between them of over 0.2 eV (0.61 on average) were 25% off, and 100% had the right sign. So rev-vdW-DF2 missed our pass mark (0.2 eV and 25%, with differences under 50% off and 85% right in sign). Trends between faces are barely tested. No measured case had a halogen, a precursor or a large ligand, or was on Mo or a compound.", "A random 75 early fragments were searched again, about three times as hard and from another seed. In rev-vdW-DF2 that found a state over 0.1 eV lower (3% of a mean formation energy) in 6 of them, by at most 0.8 eV. The larger ones among them had had about 50 to 65 starts on PET-MAD, where later ones have 112."], "first_starts_that_became_something_else_on_PET-MAD": {"SiBr* + 3 Br*": 49, "4 Br* + Si*": 6, "SiBr2* + 2 Br*": 3}, "outcome": "No minimum was found in which it stays whole. In rev-vdW-DF2 the lowest of its starts relaxed to SiBr* + 3 Br*.", "run_times": ["a search for a fragment's poses with the learned potential PET-MAD (69 atoms): 793 s on 16 vCPUs (Intel Xeon).", "relaxations with a learned potential, and not DFT (69 atoms): 11 s on one shared H100.", "rev-vdW-DF2 relaxation of a slab, 6 runs (64 to 69 atoms): 78 to 1,513 s each on 16 vCPUs (AMD EPYC, Intel Xeon).", "rev-vdW-DF2 single point on a slab, with a search for lower electronic states, 2 runs (64 atoms): 122 to 322 s each on 16 vCPUs (AMD EPYC, Intel Xeon).", "r²SCAN+rVV10 single point on a slab, with a search for lower electronic states (64 atoms): 151 s on 16 vCPUs (AMD EPYC).", "optB88-vdW single point on a slab, with a search for lower electronic states (64 atoms): 45 s on 16 vCPUs (AMD EPYC).", "RPBE single point on a slab, with a search for lower electronic states (64 atoms): 29 s on 16 vCPUs (AMD EPYC)."]}